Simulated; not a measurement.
{"formula": "BaPbGeO4", "space_group": "P2_12_12_1", "property": "refractive index and optical absorption", "method": {"name": "r²SCAN by independent particles, moved to HSE06's gap, without excitons, local fields, phonons or spin–orbit coupling", "program": "dft", "known_error": "In our tests on 54 crystals with direct gaps over 1.2 eV, it missed the refractive index measured below the gap by 3% on average, while Abbe numbers were about a quarter too high, and absorption near the edge was often only half the measured."}, "notes": ["The onsets share the error of HSE06's gap. In our tests on 56 compounds of Tl, Pb or Bi, HSE06 without spin–orbit coupling missed the measured gap by 0.5 eV on average, and was usually too wide.", "Coordinates of k are in the reciprocal axes of the conventional cell.", "The remaining notes are on the crystal's structure and ground state.", "The gap in r²SCAN is typically 20 to 30% too narrow, by our tests.", "With spin–orbit coupling a gap in r²SCAN is usually too narrow, so it needn't be nearer the real one than the gap without."], "caution": "Some of these results are doubtful; see the notes after them.", "values": {"refractive_index_at_long_wavelengths": 1.95, "electronic_permittivity": 3.8, "refractive_index_at_589_nm": 2.0, "refractive_index_at_589_nm_by_polarisation": {"along a": 2.0, "along b": 1.99, "along c": 2.01}, "birefringence_at_long_wavelengths": 0.013, "birefringence_at_589_nm": 0.016, "abbe_number": 27, "onset_of_direct_absorption_at_1_per_μm_eV": 4.81, "onset_above_band_gap_eV": 0.08, "onset_of_direct_absorption_at_10_per_μm_eV": 4.84, "direct_absorption_at_589_nm_per_μm": 0, "efficiency_of_an_ideal_solar_cell_0.5_μm_thick_by_direct_absorption_percent": 0.0}, "structure": {"cell": {"a": 6.23, "b": 7.69, "c": 10.209}, "sites": [["Ba", "4a", 0.0222, 0.2503, 0.2142], ["Pb", "4a", 0.0688, 0.4508, 0.5909], ["Ge", "4a", 0.0198, 0.958, 0.5902], ["O", "4a", 0.0636, 0.5496, 0.0603], ["O", "4a", 0.0885, 0.7388, 0.5553], ["O", "4a", 0.2, 0.4829, 0.801], ["O", "4a", 0.2434, 0.0482, 0.6662]], "relaxed_in": "r²SCAN", "starting_structure": "a calculated one from the Materials Project"}, "ground_state": {"method": "r²SCAN", "program": "dft", "energy_above_hull_meV_per_atom": 0, "magnetic_order": "none"}, "notes_on_the_results": {"notes": ["Every transition is moved up by 0.80 eV, which makes the least direct gap 4.81 eV, as in HSE06. The band gap in HSE06 is 4.73 eV, and without phonons nothing is absorbed between the two.", "The transition across r²SCAN's least direct gap, at a point near k = (0.4, 0.42, 0), is allowed: its Kane energy 2|p|²/m is 1.01 eV, as a mean over polarisations (1.0 along a, 1.5 along b and 0.53 along c). That is summed over the 2 transitions within about 0.03 eV of the lowest.", "Up to 12 eV, the mean ε₂, smoothed by 0.1 eV, has peaks of 4.5 at 6.2 eV, 4.9 at 7.0 eV and 3.4 at 9.0 eV.", "Spin–orbit coupling, which is left out, narrows the least direct gap by 0.37 eV, and may move the onsets by as much."]}, "run_times": {"this_property": ["HSE06 single point with band energies (28 atoms, 12 k-points, bands at 10 k-points): 1.8 min on 16 vCPUs (AMD EPYC).", "r²SCAN single point with independent-particle optics, 2 runs (28 atoms, 36 k-points): 87 s (1 k-point for the optics, 74 empty bands) and 18 min (118 empty bands, k·p interpolation between the k-points) on 4 vCPUs (AMD EPYC).", "Together these used 1.8 vCPU-hours."]}}